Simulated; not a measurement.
{"property": "capture of carriers at a defect's level", "host": "Hf₀.₅Zr₀.₅O₂ in hafnia's polar orthorhombic form, with Hf and Zr in alternate (001) planes", "formula": "HfZrO4", "space_group": "Pc", "defect": "N on a site of O next to Y on a site of Hf", "symbol": "N_O–Y_Hf", "level": "(+3/+2)", "lies_on": "site 2 of O's 4 kinds (2 Hf and 1 Zr at a mean 2.11 Å in the crystal)", "method": "Every value is calculated by DFT, and not measured, in our plane-wave PAW DFT code. Each is under its method's name: the screened hybrid HSE06; DD-r²SCAN, which is r²SCAN with a share of 1/ε∞ = 0.205 of unscreened exact exchange; the middle-range hybrid HISS; or plain r²SCAN, whose gap is too narrow. The cell has 144 sites, on r²SCAN's lattice, with one mean-value k-point and smooth cutoffs centred on 510 eV (HSE06 and HISS) and 540 eV (DD-r²SCAN and r²SCAN). Each charge's start came from a search of many sites, shapes and spins in r²SCAN and HSE06, on an earlier build. HSE06 relaxed those starts. To find two states that a downhill path joins, one charge's structure is then given the other charge and relaxed. Each method relaxed both states at those spins, and followed each along the line through the minima, with closed shells kept unpolarised. Lower electronic states were searched for at both minima's structures, and not at the other points. The points take a looser SCF tolerance than the default, which moved a test's energy by under 0.2 meV. Where the carrier leaves its orbital on the defect, the difference of the two curves is extended as a straight line. Levels have Kumagai and Oba's correction (Phys. Rev. B 89, 195205), and count from that method's own band edges. The ions beyond the cell are added, as a second vibration that a point charge displaces, to the relaxation energies, Huang–Rhys factors, light, barriers and cross-sections. Cross-sections follow Alkauskas, Yan and Van de Walle (Phys. Rev. B 90, 075202), on each method's anharmonic curves. All take HSE06's electron–phonon coupling with the bands within 26 meV of the edge, uncorrected for the cell's charge, and a point charge's Sommerfeld factor at HSE06's harmonic mean mass. That analysis is by our own code. There is no spin–orbit coupling, dispersion term, vibrational entropy or narrowing of the gap by vibrations.", "lab_check": {"result": "This kind missed most of the marks that were set before it was compared with measurements. Only its levels passed. The figures are HSE06's, mostly for Si, Ge and GaN, and no gate oxide or silicon nitride was checked.", "levels": "Passed in HSE06 and DD-r²SCAN, and missed in the other two. 55 of 57 were found, and missed by 0.13 eV on average (10% of the gap), and by up to 0.67. DD-r²SCAN's missed by 0.13, HISS's by 0.18 and r²SCAN's by 0.28. Differences within a host missed by 0.14 eV, which is 90% of their mean size, though those over 0.2 eV had the right sign in 93% of pairs. The only three in oxides (Ga₂O₃ and ZnO) were all about 0.4 eV too shallow (34 to 71% of their depth). HSE06's gaps of GaN and AlN are 8% too narrow, and the other hybrids' 5 to 16% too wide. Oxides' gaps may be further off.", "relaxation_energies": "Missed. 20 were too large by 0.17 eV on average (53% of the measured mean), as an offset and not a factor, and the other hybrids' were larger still. In GaN about 0.07 eV of that comes from how the measured ones are defined. Changes within a host were good to 28%, and those over 0.1 eV had the right sign in 96% of pairs. Ten phonon energies were 37% too low, largely as they leave out the ions beyond the cell.", "light": "Missed. All 16 energies were too low, by 0.45 eV on average (17%; DD-r²SCAN's missed by 12% and HISS's by 11%) and by up to 1.3 in ZnO, though changes over 0.2 eV within a host all had the right sign. Ten widths in GaN were within 11% on average, but their order was unreliable.", "cross_sections": "Missed badly. 30 of 44 got a value. The 16 that release under three times their relaxation energy were off by a median factor of 10, and by up to 10⁵. The other 14 were off by a median factor of about 6,000, and by up to 10¹⁰ or more, nearly all too low, as were all 7 at attractive centres.", "barriers": "Missed. The cross-sections' own had a value for only 11, which missed by 0.02 eV on average, or as much as their size. Of the 16 classical barriers on the curves, 8 were under 0.1 eV, and the rest were 0.12 to 2.3 eV. So a high barrier or a small cross-section here doesn't show that the real capture is slow."}, "known_error": "A random sample, of 69 levels of 25 defects, was repeated in HSE06 in a cell about twice as large, at one k-point. In gaps over 2 eV the levels moved by 0.3% of the gap on average, the relaxation energies by 1.5% of their mean and the barriers by 5% of theirs. In narrower gaps those were 1.3%, 7% and 27%, the last mostly in a few cases. Cross-sections typically moved under twofold, but at worst by over 10⁵ (in Ge). By the later, fuller set of those repeats, about one in nine distances between the minima, and one in seven Huang–Rhys factors, moved by 10% or more. Searching 26 crossings in all coordinates changed their barriers by about 20% of their mean, and lowered 5 by over 0.1 eV. In a small cell, VASP's HSE06 repeated 172 sums of the two relaxation energies to 0.3% of their mean in the wider gaps, and to 0.5% in the narrower. In one more it ended in another electronic state, and was 55% higher. A barrier that rests on an extended curve is rough. Searching 61 defects again, with three times the random moves, found a lower state at 7 of their 183 stable charges (4%).", "definitions": "Q is the mass-weighted distance along the straight line from the higher charge's minimum (x = 0) to the lower's (x = 1). A charge's relaxation energy is its energy at the other's structure above its own minimum. Its phonon energy is from the cell's curvature along Q about that minimum, and its Huang–Rhys factor counts the phonons in its relaxation. A barrier on the curves is the least classical energy at which the two states meet, with the carrier at its band's edge. Tunnelling or a crossing off the line can make a real activation energy far lower, and a repulsive centre's field adds to it. Marcus's is (released − λ)²/4λ, for the mean relaxation energy λ, where the two are within twofold. A capture is inverted if it releases more than the final charge's relaxation energy. Light's energies are vertical ones, between the level and that band's edge. They're given where they lie in the gap and both charges keep the carrier on the defect, and don't show that it glows. A width is at half height, for a Gaussian. It takes one vibration along the line for all those in the cell, and so is narrower than they would give wherever soft and stiff ones both take part. A cross-section is for direct capture by many phonons alone, into one final structure, and is the coefficient over √(3kT/m), with the density-of-states mass. It leaves out capture through excited or hydrogen-like states, other vibrations, Auger capture and light, so a real one can be far larger. The carrier is taken to be in its band, though many oxides trap holes by themselves. A host's atom between the sites, with an empty site beside it, has sometimes just swung aside by about 1 Å, with its bonds whole. A small v is a vacancy.", "notes_with_values_in_HSE06_unless_they_name_another_method": ["In this host HSE06 traps a hole with no defect, about 0.35 eV from its band's edge. So a defect binds one only by as much as its level is deeper than that.", "Some of these results are doubtful; see the notes after them."], "band_gap_eV": {"HSE06": 5.62, "DD-r²SCAN": 6.33, "HISS": 6.49, "r²SCAN": 4.47}, "level_above_valence_band_eV": {"HSE06": 1.45, "DD-r²SCAN": 1.79, "HISS": 1.96, "r²SCAN": 0.68}, "distance_between_the_minima_u½Å": {"HSE06": 2.79, "DD-r²SCAN": 2.8, "HISS": 2.78, "r²SCAN": 2.75}, "longest_move_of_an_atom_Å": {"HSE06": 0.23, "DD-r²SCAN": 0.24, "HISS": 0.22, "r²SCAN": 0.25}, "part_of_each_relaxation_energy_from_ions_beyond_the_cell_eV": 0.29, "states": [{"charge": 3, "net_spin_μB": 1, "structure_in_HSE06": "One N lies between the sites, with 2 O at 1.32 to 1.34 Å, 2 Zr at 2.26 to 2.73 Å and 1 Y at 2.34 Å. One Y lies on a 7-fold site of Hf, with 7 O at 2.09 to 2.77 Å and 1 N at 2.34 Å. A 3-fold site of O is empty, 1.64 Å from the N and 2.19 Å from the Y. Those two atoms are 2.34 Å apart.", "relaxation_is_a_rough_one_from_an_extended_curve_in": "r²SCAN", "relaxation_energy_eV": {"HSE06": 1.41, "DD-r²SCAN": 1.46, "HISS": 1.54, "r²SCAN": 1.23}, "phonon_energy_meV": {"HSE06": 36, "DD-r²SCAN": 37, "HISS": 38, "r²SCAN": 35}, "Huang_Rhys_factor": {"HSE06": 35.0, "DD-r²SCAN": 36.0, "HISS": 37.0, "r²SCAN": 31.0}}, {"charge": 2, "net_spin_μB": 0, "structure_in_HSE06": "One N lies between the sites, with 2 O at 1.42 to 1.45 Å, 2 Zr at 2.16 to 2.70 Å and 1 Y at 2.25 Å. One Y lies on a 7-fold site of Hf, with 7 O at 2.13 to 2.89 Å and 1 N at 2.25 Å. A 3-fold site of O is empty, 1.59 Å from the N and 2.17 Å from the Y. Those two atoms are 2.25 Å apart.", "relaxation_energy_eV": {"HSE06": 1.48, "DD-r²SCAN": 1.53, "HISS": 1.57, "r²SCAN": 1.4}, "phonon_energy_meV": {"HSE06": 36, "DD-r²SCAN": 36, "HISS": 37, "r²SCAN": 35}, "Huang_Rhys_factor": {"HSE06": 37.0, "DD-r²SCAN": 38.0, "HISS": 38.0, "r²SCAN": 35.0}}], "electron_capture": {"reaction": "N_O–Y_Hf(+3) + e⁻ → N_O–Y_Hf(+2)", "centre": "attractive", "energy_released_eV": {"HSE06": 4.17, "DD-r²SCAN": 4.54, "HISS": 4.54, "r²SCAN": 3.79}, "Marcus's_barrier_eV": {"HSE06": 1.28, "DD-r²SCAN": 1.54, "HISS": 1.43, "r²SCAN": 1.17}, "emitted_light_eV": {"HSE06": 2.68, "DD-r²SCAN": 3.01, "HISS": 2.96, "r²SCAN": 2.39}, "its_width_at_0_K_eV": {"HSE06": 0.6, "DD-r²SCAN": 0.62, "HISS": 0.63, "r²SCAN": 0.59}, "absorbed_light_that_frees_the_carrier_eV": {"HSE06": 5.58, "DD-r²SCAN": 6.0, "HISS": 6.08}, "doubts_on_the_cross_section": "An attractive centre often captures much faster through its hydrogen-like states.", "direct_multiphonon_cross_section_at_300_K_cm²": {"HSE06": "under 1e-24", "DD-r²SCAN": "under 1e-24", "HISS": "under 1e-24", "r²SCAN": 2.7e-24}, "in_HSE06": {"coupling_eV_per_u½Å": 0.013, "coupling_taken_at": "N_O–Y_Hf(+2)", "Sommerfeld_factor_at_300_K": 28.0}}, "hole_capture": {"reaction": "N_O–Y_Hf(+2) + h⁺ → N_O–Y_Hf(+3)", "centre": "repulsive", "energy_released_eV": {"HSE06": 1.45, "DD-r²SCAN": 1.79, "HISS": 1.96, "r²SCAN": 0.68}, "barrier_rests_on_an_extended_curve_in": "DD-r²SCAN and r²SCAN", "barrier_on_the_curves_eV": {"HSE06": 0.0, "DD-r²SCAN": 0.02, "HISS": 0.03, "r²SCAN": 0.07}, "Marcus's_barrier_eV": {"HSE06": 0.0, "DD-r²SCAN": 0.01, "HISS": 0.03, "r²SCAN": 0.08}, "emitted_light_eV": {"DD-r²SCAN": 0.33, "HISS": 0.42}, "absorbed_light_that_frees_the_carrier_eV": {"HSE06": 2.93, "DD-r²SCAN": 3.33, "HISS": 3.53, "r²SCAN": 2.08}, "direct_multiphonon_cross_section_at_300_K_cm²": {"HSE06": 5.7e-18, "DD-r²SCAN": 3.5e-18, "HISS": 2.5e-18, "r²SCAN": 4.3e-19}, "its_range_among_the_hybrids_in_decades": 0.4, "in_HSE06": {"coupling_eV_per_u½Å": 0.023, "coupling_taken_at": "N_O–Y_Hf(+3)", "Sommerfeld_factor_at_300_K": 0.00048, "coefficient_at_300_K_cm³_per_s": 4.2e-11, "cross_section_cm²": {"150 K": 6.4e-19, "450 K": 1.4e-17}, "its_activation_energy_near_300_K_eV": 0.07}}, "agreement_between_methods": {"the_level_lies": {"in the gap's lower half": "HSE06, DD-r²SCAN, HISS and r²SCAN"}, "the_lower_barrier_on_the_curves_is": {"the hole's": "HSE06, DD-r²SCAN, HISS and r²SCAN"}, "the_electron's_capture_is": {"inverted": "HSE06, DD-r²SCAN, HISS and r²SCAN"}, "the_hole's_capture_is": {"inverted": "HSE06, DD-r²SCAN and HISS", "not inverted": "r²SCAN"}, "range_of_λ_among_the_hybrids_as_percent_of_its_mean": 7}, "atoms_in_HSE06": {"orbital_that_takes_the_carrier": "By Löwdin's projections at x = 0.5 and one k-point, which can make like atoms differ, it has 46% on N1 (mostly p), 16% on O1 (mostly p), 12% on O2 (mostly p) and 7% on Zr1 (mostly d), and 2% on the half of the atoms that is furthest from the defect.", "bonds_and_near_distances_that_change_most_Å_from_+3_to_+2": ["Hf2–O1 2.705 → 2.469", "O9–Y1 2.768 → 2.893", "Zr1–O1 2.238 → 2.114", "O2–N1 1.337 → 1.446", "O1–N1 1.317 → 1.423", "Zr1–N1 2.260 → 2.158"], "columns": "atom | place at x = 0, in Å from the defect's middle | move to x = 1, in Å | moments at x = 0 and 1, in μB | Bader charges likewise", "nearest_atoms": ["N1 | 0.64 0.33 -0.88 | -0.18 -0.11 -0.10 | 0.47 0.00 | 0.09 -0.27", "Y1 | 0.07 -1.08 0.91 | 0.04 0.00 -0.08 | 0.04 0.00 | 2.24 2.24", "O1 | 0.80 0.10 -2.16 | -0.03 0.03 -0.20 | 0.21 0.00 | -0.79 -0.91", "O2 | 1.80 0.21 -0.24 | -0.07 0.04 -0.06 | 0.14 0.00 | -0.85 -0.96", "O3 | -1.30 -2.12 2.09 | 0.01 0.03 -0.02 | 0.00 0.00 | -1.37 -1.38", "O4 | 1.46 -2.36 2.03 | 0.01 0.00 0.00 | 0.00 0.00 | -1.38 -1.38", "O5 | 0.83 0.12 2.59 | -0.02 -0.01 -0.01 | 0.00 0.00 | -1.36 -1.37", "Zr1 | -0.23 2.09 -2.01 | 0.10 -0.07 0.00 | 0.04 0.00 | 2.67 2.66", "O6 | -1.45 -1.96 -0.58 | -0.02 -0.05 -0.01 | 0.00 0.00 | -1.39 -1.39", "Hf1 | -2.63 1.83 0.78 | 0.01 0.01 -0.01 | 0.00 0.00 | 2.75 2.75", "O7 | 1.35 -2.33 -0.62 | 0.01 -0.06 0.01 | 0.00 0.00 | -1.40 -1.39", "O8 | -1.43 2.92 -0.57 | 0.02 -0.02 0.01 | 0.00 0.00 | -1.39 -1.40", "O9 | -1.73 0.58 2.19 | -0.03 0.04 0.04 | 0.00 0.00 | -1.41 -1.40", "O10 | 1.19 2.78 -0.58 | 0.01 0.02 -0.01 | 0.02 0.00 | -1.38 -1.38", "Hf2 | 0.13 -1.04 -4.52 | 0.01 0.03 0.06 | 0.00 0.00 | 2.77 2.78"]}, "curves_in_HSE06": {"columns": "x | Q in u½Å | the cell's energy in eV above its own minimum, of N_O–Y_Hf(+3) | of N_O–Y_Hf(+2). Brackets mark a point that the curve leaves out, as one charge's electrons are changing their state there or before it, and a dash one that wasn't obtained.", "points": ["-1.49 | -4.17 | 2.579 | (6.572)", "-1.08 | -3.02 | 1.390 | 4.881", "-0.70 | -1.97 | 0.597 | 3.387", "-0.34 | -0.96 | 0.142 | 2.143", "0.00 | 0.00 | 0.000 | 1.197", "0.25 | 0.70 | 0.075 | 0.674", "0.50 | 1.40 | 0.295 | 0.299", "0.75 | 2.10 | 0.652 | 0.074", "1.00 | 2.79 | 1.127 | 0.000", "1.34 | 3.75 | (1.883) | 0.137", "1.72 | 4.81 | (2.409) | 0.592", "2.12 | 5.91 | – | 1.389", "2.54 | 7.10 | – | 2.586"]}, "host_crystal": {"primitive_cell_Å": ["0.0000 5.0511 0.0000", "-0.0077 0.0000 5.0781", "5.2654 0.0000 -0.0080"], "supercell_matrix": [[-2, 1, -1], [1, -2, -1], [-1, -2, 1]], "nearest_image_Å": 12.5, "means_over_directions_in_r²SCAN": {"optical_permittivity": 4.88, "static_permittivity": 23.6, "mean_longitudinal_optical_phonon_meV": 83}, "masses_of_one_band_and_valley_in_HSE06": {"electron": {"density_of_states": 1.8, "harmonic_mean": 1.8}, "hole": {"density_of_states": 2.5, "harmonic_mean": 1.7}}}, "notes_on_the_results": {"notes_with_values_in_HSE06_unless_they_name_another_method": ["In N_O–Y_Hf(+3), N has left its site.", "This N_O–Y_Hf(+2) lies 0.06 eV above the lowest that was found at that charge, which lies on site 1 of O's 4 kinds (1 Hf and 2 Zr at a mean 2.11 Å in the crystal). The level between the two charges' lowest states, which needs a change of site, is at 1.39 eV from the valence band's edge.", "In N_O–Y_Hf(+2), N has left its site."]}, "run_times": ["HSE06 relaxation and search for lower electronic states in our DFT code, 4 runs (144 atoms): 29 to 39 s each on one H100.", "HSE06 in our DFT code: both charges' relaxations, the points of both curves, and the searches for lower electronic states (144 atoms): 228 s on one H100.", "HSE06 relaxation of the perfect supercell, and band edges in the primitive cell, in our DFT code (144 atoms): 24 s on one H200.", "HSE06 electron–phonon couplings with the band edges in our DFT code (144 atoms): 143 s on one H100.", "DD-r²SCAN in our DFT code: both charges' relaxations, the points of both curves, and the searches for lower electronic states (144 atoms): 327 s on one H100.", "DD-r²SCAN relaxation of the perfect supercell, and band edges in the primitive cell, in our DFT code (144 atoms): 24 s on one H200.", "HISS in our DFT code: both charges' relaxations, the points of both curves, and the searches for lower electronic states (144 atoms): 280 s on one H100.", "HISS relaxation of the perfect supercell, and band edges in the primitive cell, in our DFT code (144 atoms): 34 s on one H200.", "r²SCAN in our DFT code: both charges' relaxations, the points of both curves, and the searches for lower electronic states (144 atoms): 1,285 s on 32 vCPUs (AMD EPYC 9755).", "r²SCAN relaxation of the perfect supercell, and band edges in the primitive cell, in our DFT code (144 atoms): 17 s on 32 vCPUs (AMD EPYC)."]}